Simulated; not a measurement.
{"series": "Guests put into the same voids of amorphous W₆₄B₂₀N₁₆, in which only the guest changes", "guest": "Be", "host": "amorphous W₆₄B₂₀N₁₆", "what": "One extra Be atom, put in turn into each cell's roomiest void and the roomiest that lies 4.5 Å or more from that, and the lowest way that was found out of the place in which it comes to rest. That can be the site of a host atom, which it has pushed away. These are single hops, often uphill or with neighbours moving too, and not a path across the film.", "method": "Plane-wave PAW DFT in our DFT code, in neutral cells at the host's own lattice, with a Gaussian smearing of 0.1 eV and no vibrational terms. r²SCAN relaxed the atoms to about 0.025 eV/Å, and ran climbing-image elastic bands to 0.06, at the one k-point (¼, ¼, ¼) and without the program's default test that a top has only one unstable direction. Its energies are single points with a search for lower electronic states, on a shifted 2×2×2 mesh, with a smooth cutoff centred on 510 eV, and are extrapolated to no smearing. PBEsol and RPBE have the same structures, scaled to the host's volume in that functional, with no relaxation or search of their own, so a very low barrier can come out negative. They start from r²SCAN's state, or for a foreign guest from V to Ni afresh, with a moment on it.", "search": "The learned potential PET-MAD-S 1.6 let the guest fall, up to six times, to any lower state that it found within 2 Å or behind a barrier under 0.3 eV. It then pulled it in up to 16 directions until it rested in a well 2 Å or more away, and relaxed up to six of those paths. r²SCAN ran up to four of the lowest. From r²SCAN's start, another learned potential then made bands to up to 32 points around the guest, and r²SCAN ran up to three of the lowest. Where r²SCAN met a lower start, both searches proposed again from there, for up to six rounds in all. r²SCAN's lowest band from the last start that moves the guest 1.8 Å or more is given, with any that ends in a well preferred. In 2 of the voids a like guest's result pointed to a much lower path or site, so its path, or its whole structure with this guest in its place, was tried too, with more rounds from any lower start. ", "definitions": "The solution energy is the cell's with the guest, less the host's and that of an atom of the guest's element. Where the host relaxed to a lower state once the guest was taken out, that state is the reference (host_settled_by_eV). The barrier is the path's top over its start, and the top over the element is the sum of those two. Any settling of the glass along the path counts in its top and end. Where the guest's resting place includes the chief moves of a still lower state, which the same cell reached once a guest was taken out in another run, that one is the reference (host_settled_in_another_run_by_eV). An element's reference is its crystal, relaxed in each functional: hexagonal close-packed Be. A rate is (kT/h) exp(−barrier/kT), with that prefactor assumed, for a guest that is already at the start. It ignores the hop back, and so is no rate of diffusion. Neighbours lie within 0.45 Å of the sum of the two covalent radii. Charges and volumes are Bader's, and are null where the program warned of unstable basins at or beside the guest, and for Be, whose charges proved erratic. Moments are Hirshfeld's, and in a host that is otherwise no magnet a small one on the cell alone may be an artefact. atoms_near lists those within 3.6 Å of the guest, by their x, y and z from it in Å. band is at the one k-point, and gives each image's distance of the guest from its start in Å, and its energy in eV. Of the other bands, an unfinished one was usually stopped as too high, so its top is no saddle, and one to no well ends under 0.05 eV below its top. band's_warnings are the program's own codes. estimated_change_at_a_relaxed_volume_eV comes from the pressures and the bulk modulus, and isn't included in any value.", "lab_check": "This missed its check. It rests on three loose measurements of Cu's activation energy, with a mark of 25% on average. The last probably includes the energy of solution, and our mean top over the element is 58% under it. We found no value that we could use for amorphous Ta–N, Ta–Si–N, Ti–Si–N, W–N or a carbide. In 32 scored cases in metallic glasses the same barrier was on average 53% off, and too low in all. So these single hops' barriers and rates shouldn't be taken for those of long-range diffusion. No solution energy was checked.", "known_errors": "Sites differ, so in nitrides and carbides a case's mean solution energy has a standard error of about 0.24 eV (34% of its typical size), and its mean barrier one of 0.23 eV (18%). In other hosts those are 0.16 eV (26%) and 0.18 eV (16%). A missed path leaves a barrier too high, and a missed site leaves a solution energy too high and usually its barrier too low. A settling of the glass that no run exposed counts as binding, and leaves a solution energy too low. The later rounds of the search lowered the first round's top by over 0.1 eV in 161 of 791 voids. In 5% of hops the motion across the top is chiefly the host's, so the barrier of the guest's own step may differ. In 15 cases, a search twice as hard from another seed moved 90 solution energies by a mean of 0.24 eV (31% of their mean size): 22 down and 14 up by over 0.1 eV, and at worst by 2.0. It moved 88 barriers by a mean of 0.29 eV (22% of their mean size): 22 down and 24 up by over 0.1 eV, and at worst by 2.5. It moved those 15 cases' mean barriers by a mean of 0.16 eV (12% of their mean size). Going from the one k-point to the mesh moved 1309 barriers of voids and vacancies by a mean of 0.05 eV (5% of their mean size), and a 3×3×3 mesh then moved 16 voids' barriers by a mean of 0.02 eV (1% of their mean size). VASP's r²SCAN, on the same structures, differed from 23 barriers by a mean of 0.005 eV (0.5% of their mean size). The test of a top's order left 13 voids' barriers unchanged, 12 of them in metallic glasses. Three more, in trial cells of nitrides, gave no comparison, as the repeat found a lower start. No larger cell was tried.", "the_host": {"cells": "3 periodic cells with no surface, chosen from four or five for a low energy and no strong Bragg peak, though so small a cell can be partly ordered or demixed. Learned potentials quenched them from the melt (NEP89, under 1 GPa, at about 10 and 200 K/ps; PET-MAD-S 1.6 at about 400 K/ps), with springs to keep hot anions from pairing. The learned PET-MAD-S 1.6 annealed each briefly and kept whichever of 630 or more local disturbances, swaps of unlike atoms among them, lowered it, and r²SCAN relaxed it to about zero stress. Such a glass can still settle further, and a deposited film can be more porous, less pure or crystalline.", "atoms_in_a_cell": {"B": 22, "N": 18, "W": 70}, "in_r²SCAN_without_spin": {"density_g_cm3": 16.06, "one_cell's_rough_bulk_modulus_GPa": 290, "states_at_the_Fermi_level_per_eV_and_atom": 0.43, "mean_Bader_charges_e": {"B": -0.95, "N": -1.54, "W": 0.7}}}, "over_the_voids": {"solution_energy_eV": {"count": 6, "mean": {"r²SCAN": -0.45, "PBEsol": -0.5, "RPBE": -0.42}, "r²SCAN's_range": [-0.9, -0.02], "r²SCAN's_standard_error": 0.12, "methods'_agreement_beyond_0.05_eV": {"on_each_member's_sign": {"agree": 5, "disagree": 0, "too_close_to_tell": 1}, "on_each_pair's_order": {"agree": 11, "disagree": 2, "too_close_to_tell": 2}}}, "barrier_eV": {"count": 6, "mean": {"r²SCAN": 0.84, "PBEsol": 0.84, "RPBE": 0.8}, "r²SCAN's_range": [0.42, 1.54], "r²SCAN's_standard_error": 0.18, "methods'_agreement_beyond_0.05_eV": {"on_each_member's_sign": {"agree": 6, "disagree": 0}, "on_each_pair's_order": {"agree": 12, "disagree": 2, "too_close_to_tell": 1}}}, "top_over_the_element_eV": {"count": 6, "mean": {"r²SCAN": 0.39, "PBEsol": 0.34, "RPBE": 0.39}, "r²SCAN's_range": [-0.08, 1.05], "r²SCAN's_standard_error": 0.17, "methods'_agreement_beyond_0.05_eV": {"on_each_member's_sign": {"agree": 4, "disagree": 0, "too_close_to_tell": 2}, "on_each_pair's_order": {"agree": 14, "disagree": 0, "too_close_to_tell": 1}}}}, "voids": [{"cell": 1, "solution_energy_eV": {"r²SCAN": -0.9, "PBEsol": -0.94, "RPBE": -0.84}, "barrier_eV": {"r²SCAN": 1.24, "PBEsol": 1.34, "RPBE": 1.21}, "top_over_the_element_eV": {"r²SCAN": 0.34, "PBEsol": 0.39, "RPBE": 0.36}, "end_over_start_eV": {"r²SCAN": 0.99, "PBEsol": 1.08, "RPBE": 0.97}, "log10_of_the_hop's_rate_per_s": {"100 °C": {"r²SCAN": -3.9, "PBEsol": -5.1, "RPBE": -3.4, "spread": 1.7}, "400 °C": {"r²SCAN": 3.8, "PBEsol": 3.2, "RPBE": 4.1, "spread": 0.9}}, "host_settled_in_another_run_by_eV": {"r²SCAN": 0.1}, "in_r²SCAN": {"start's_distance_from_the_void_Å": 0.3, "at_the_start": {"neighbours": {"N": {"count": 1, "shortest_Å": 1.7, "mean_Å": 1.7}, "W": {"count": 7, "shortest_Å": 2.47, "mean_Å": 2.65}}, "charge_e": null, "moment_μB": 0.0, "atoms_near": "N -1.30 -0.42 1.02; W -1.03 -2.25 -0.08; W 1.66 0.68 1.79; W 0.91 -1.32 -2.04; W -1.00 0.84 -2.29; W 1.62 -2.17 0.40; W -1.11 2.55 -0.18; W 1.29 2.12 -1.29; N -2.47 1.05 -0.87; N -1.34 2.03 1.63; N 1.53 -1.35 2.20; W -0.97 0.72 3.06; W -3.04 0.75 1.10; N -2.59 -1.76 -1.33; W 3.37 -0.48 -0.57; B -0.46 -2.91 1.92"}, "host_atoms_displaced_over_1_Å_at_the_start": {"B": 1, "N": 1}, "rise_in_the_cell's_pressure_on_insertion_GPa": 1.67, "estimated_change_at_a_relaxed_volume_eV": {"solution_energy": -0.04, "barrier": -0.05}, "at_the_top": {"neighbours": {"N": {"count": 2, "shortest_Å": 1.57, "mean_Å": 1.73}, "W": {"count": 5, "shortest_Å": 2.3, "mean_Å": 2.48}}, "charge_e": null, "moment_μB": 0.0, "atoms_near": "N -1.56 0.15 -0.14; N 1.48 -0.65 0.99; W 1.64 1.47 0.65; W -1.08 -1.62 -1.30; W 1.65 -1.53 -0.81; B -0.55 -2.24 0.75; W -0.98 1.41 1.87; W -2.30 -0.95 1.37; N -1.35 2.67 0.41; W 0.97 -0.52 2.96; W 0.90 -0.65 -3.20; W -3.11 1.43 -0.09; B 0.97 2.11 2.72"}, "moving_most_across_the_top": "the guest", "at_the_end": {"neighbours": {"B": {"count": 1, "shortest_Å": 1.98, "mean_Å": 1.98}, "N": {"count": 2, "shortest_Å": 1.64, "mean_Å": 1.66}, "W": {"count": 6, "shortest_Å": 2.36, "mean_Å": 2.48}}, "charge_e": null, "moment_μB": 0.0}, "jump_Å": 2.05, "neighbours_left_behind": 4, "other_atoms_that_moved_over_1_Å": [], "band": [[0.0, 0.0], [0.3, 0.14], [0.6, 0.56], [1.0, 1.05], [1.4, 1.18], [1.8, 1.04], [2.0, 0.97]], "other_bands'_tops_eV": ["1.79", "1.79", "1.79", "2.67", "2.67"], "moved_with_spin": false, "rise_in_the_cell's_pressure_from_start_to_top_GPa": 0.79}}, {"cell": 1, "solution_energy_eV": {"r²SCAN": -0.35, "PBEsol": -0.48, "RPBE": -0.28}, "barrier_eV": {"r²SCAN": 0.42, "PBEsol": 0.44, "RPBE": 0.46}, "top_over_the_element_eV": {"r²SCAN": 0.07, "PBEsol": -0.04, "RPBE": 0.18}, "end_over_start_eV": {"r²SCAN": -0.29, "PBEsol": -0.37, "RPBE": -0.28}, "log10_of_the_hop's_rate_per_s": {"100 °C": {"r²SCAN": 7.2, "PBEsol": 6.9, "RPBE": 6.7, "spread": 0.5}, "400 °C": {"r²SCAN": 10.0, "PBEsol": 9.8, "RPBE": 9.7, "spread": 0.3}}, "host_settled_by_eV": {"r²SCAN": 0.1}, "in_r²SCAN": {"start's_distance_from_the_void_Å": 0.6, "at_the_start": {"neighbours": {"B": {"count": 1, "shortest_Å": 1.87, "mean_Å": 1.87}, "N": {"count": 2, "shortest_Å": 1.64, "mean_Å": 1.67}, "W": {"count": 7, "shortest_Å": 2.48, "mean_Å": 2.67}}, "charge_e": null, "moment_μB": 0.0, "atoms_near": "N 0.45 -0.15 -1.57; N -0.19 -0.70 1.53; B 0.47 1.72 0.58; N -2.39 0.13 -0.47; W 1.61 0.23 1.87; W -1.81 -1.64 0.71; W 2.37 -0.75 -0.76; W 0.74 1.95 -1.63; W -0.47 -2.19 -1.66; W -1.62 2.27 -0.04; W -1.47 0.11 -2.46; N 1.34 -2.53 -0.91; W -1.31 0.64 2.75; B 0.49 3.40 0.17; W 2.61 2.39 0.62"}, "host_atoms_displaced_over_1_Å_at_the_start": {}, "rise_in_the_cell's_pressure_on_insertion_GPa": 0.76, "estimated_change_at_a_relaxed_volume_eV": {"solution_energy": -0.01, "barrier": 0.0}, "at_the_top": {"neighbours": {"N": {"count": 2, "shortest_Å": 1.64, "mean_Å": 1.66}, "W": {"count": 4, "shortest_Å": 2.3, "mean_Å": 2.41}}, "charge_e": null, "moment_μB": 0.0, "atoms_near": "N -0.54 0.00 1.55; N 0.12 0.55 -1.58; N 0.98 -1.74 -0.84; W 2.16 0.00 -0.79; W -0.82 -1.46 -1.75; B 0.04 2.36 0.58; W -2.17 -0.91 0.68; W 1.30 0.91 1.88; N -2.74 0.85 -0.51; W 0.37 2.62 -1.61; W -1.82 0.82 -2.48; W -1.62 1.36 2.70; W -0.50 -1.18 3.22; W -0.35 -3.22 1.40; W -1.99 2.97 -0.08"}, "moving_most_across_the_top": "the guest", "at_the_end": {"neighbours": {"B": {"count": 1, "shortest_Å": 2.19, "mean_Å": 2.19}, "N": {"count": 2, "shortest_Å": 1.75, "mean_Å": 1.77}, "W": {"count": 8, "shortest_Å": 2.44, "mean_Å": 2.64}}, "charge_e": null, "moment_μB": 0.0}, "jump_Å": 2.3, "neighbours_left_behind": 5, "other_atoms_that_moved_over_1_Å": [], "band": [[0.0, 0.0], [0.3, 0.12], [0.8, 0.4], [1.2, 0.28], [1.6, 0.16], [2.0, -0.23], [2.3, -0.36]], "other_bands'_tops_eV": ["0.40", "0.40", "0.40", "1.58"], "moved_with_spin": false, "rise_in_the_cell's_pressure_from_start_to_top_GPa": -0.05}}, {"cell": 2, "solution_energy_eV": {"r²SCAN": -0.61, "PBEsol": -0.76, "RPBE": -0.57}, "barrier_eV": {"r²SCAN": 0.53, "PBEsol": 0.64, "RPBE": 0.56}, "top_over_the_element_eV": {"r²SCAN": -0.08, "PBEsol": -0.13, "RPBE": -0.01}, "end_over_start_eV": {"r²SCAN": 0.1, "PBEsol": 0.2, "RPBE": 0.14}, "log10_of_the_hop's_rate_per_s": {"100 °C": {"r²SCAN": 5.7, "PBEsol": 4.3, "RPBE": 5.3, "spread": 1.4}, "400 °C": {"r²SCAN": 9.2, "PBEsol": 8.4, "RPBE": 9.0, "spread": 0.8}}, "in_r²SCAN": {"start's_distance_from_the_void_Å": 0.5, "at_the_start": {"neighbours": {"B": {"count": 1, "shortest_Å": 1.85, "mean_Å": 1.85}, "N": {"count": 2, "shortest_Å": 1.68, "mean_Å": 1.73}, "W": {"count": 7, "shortest_Å": 2.42, "mean_Å": 2.66}}, "charge_e": null, "moment_μB": 0.0, "atoms_near": "N 1.51 0.18 -0.72; N -1.03 0.19 -1.45; B -0.92 -0.71 1.44; W -1.72 -1.62 -0.53; W 0.38 1.74 -1.73; W 1.23 -1.85 -1.21; N -0.64 2.50 0.02; W -1.38 1.33 1.82; W 2.51 -0.38 1.02; W 0.50 -2.44 1.44; W 1.19 2.51 0.88; N 1.45 -1.06 2.73; W -0.56 -0.80 -3.24; W -2.80 0.85 -2.07"}, "host_atoms_displaced_over_1_Å_at_the_start": {}, "rise_in_the_cell's_pressure_on_insertion_GPa": 0.69, "estimated_change_at_a_relaxed_volume_eV": {"solution_energy": -0.01, "barrier": -0.01}, "at_the_top": {"neighbours": {"B": {"count": 1, "shortest_Å": 1.89, "mean_Å": 1.89}, "N": {"count": 2, "shortest_Å": 1.59, "mean_Å": 1.66}, "W": {"count": 5, "shortest_Å": 2.29, "mean_Å": 2.62}}, "charge_e": null, "moment_μB": 0.0, "atoms_near": "N -0.31 -0.35 -1.52; N 0.19 1.71 0.17; B -0.14 -1.26 1.41; W -0.71 0.74 2.05; N 2.28 -0.32 -0.61; W 1.24 1.13 -1.71; W -0.89 -2.22 -0.52; W 2.06 1.93 0.95; W -2.13 0.29 -2.06; W 2.00 -2.34 -1.09; W -3.25 -0.63 0.31; W -1.09 2.77 -1.62; W -2.77 2.03 0.53; W 0.21 -1.38 -3.21; W 3.25 -0.98 1.05"}, "moving_most_across_the_top": "the guest", "at_the_end": {"neighbours": {"B": {"count": 1, "shortest_Å": 2.23, "mean_Å": 2.23}, "N": {"count": 2, "shortest_Å": 1.6, "mean_Å": 1.68}, "W": {"count": 7, "shortest_Å": 2.3, "mean_Å": 2.59}}, "charge_e": null, "moment_μB": 0.0}, "jump_Å": 1.84, "neighbours_left_behind": 5, "other_atoms_that_moved_over_1_Å": [], "band": [[0.0, 0.0], [0.2, 0.08], [0.6, 0.28], [1.0, 0.51], [1.2, 0.39], [1.6, 0.11], [1.8, 0.02]], "other_bands'_tops_eV": ["1.05 (unfinished)", "1.77 (unfinished)", "2.08 (unfinished)"], "proposed_paths_that_gave_no_band": 1, "moved_with_spin": false, "rise_in_the_cell's_pressure_from_start_to_top_GPa": 0.38}}, {"cell": 2, "doubts": ["Some of these results are doubtful; see the notes after them."], "solution_energy_eV": {"r²SCAN": -0.49, "PBEsol": -0.28, "RPBE": -0.59}, "barrier_eV": {"r²SCAN": 1.54, "PBEsol": 1.45, "RPBE": 1.43}, "top_over_the_element_eV": {"r²SCAN": 1.05, "PBEsol": 1.17, "RPBE": 0.84}, "end_over_start_eV": {"r²SCAN": 0.8, "PBEsol": 0.72, "RPBE": 0.84}, "log10_of_the_hop's_rate_per_s": {"100 °C": {"r²SCAN": -7.9, "PBEsol": -6.7, "RPBE": -6.4, "spread": 1.5}, "400 °C": {"r²SCAN": 1.6, "PBEsol": 2.3, "RPBE": 2.5, "spread": 0.9}}, "in_r²SCAN": {"start's_distance_from_the_void_Å": 1.2, "at_the_start": {"neighbours": {"B": {"count": 2, "shortest_Å": 1.93, "mean_Å": 1.96}, "W": {"count": 6, "shortest_Å": 2.4, "mean_Å": 2.53}}, "charge_e": null, "moment_μB": 0.0, "atoms_near": "B 1.00 1.15 1.18; B -0.83 -1.55 0.92; W -0.59 -1.98 -1.21; W -1.23 1.98 0.76; W -1.36 0.67 -1.94; W 1.13 -1.06 1.96; W 1.53 -0.40 -2.09; W 0.72 2.37 -1.17; N 1.61 -2.31 -1.36; W -2.98 -0.93 0.50; N -2.90 0.88 1.32; W -0.44 1.23 3.13; W 3.30 -0.16 0.97; B 2.71 2.05 0.69; N 2.11 1.54 -2.33"}, "host_atoms_displaced_over_1_Å_at_the_start": {"B": 1, "W": 2}, "rise_in_the_cell's_pressure_on_insertion_GPa": 3.53, "estimated_change_at_a_relaxed_volume_eV": {"solution_energy": -0.2, "barrier": -0.01}, "at_the_top": {"neighbours": {"B": {"count": 2, "shortest_Å": 1.96, "mean_Å": 2.0}, "W": {"count": 6, "shortest_Å": 2.4, "mean_Å": 2.46}}, "charge_e": null, "moment_μB": 0.0, "atoms_near": "B 0.95 1.06 1.35; B -1.12 -1.37 1.01; W -1.27 1.82 0.91; W -0.65 -2.07 -1.06; W -1.45 0.55 -1.87; W 1.48 -0.51 -1.93; W 0.86 -1.88 1.41; W 0.68 2.27 -0.97; N 1.57 -2.44 -1.28; W 3.00 -0.34 1.23; N 2.07 1.42 -2.16; B 2.61 1.90 0.88; N -2.97 0.74 1.49; W -3.17 -1.09 0.66; W -0.44 1.11 3.31"}, "moving_most_across_the_top": "W, 2.5 Å from the guest", "at_the_end": {"neighbours": {"B": {"count": 2, "shortest_Å": 1.83, "mean_Å": 1.98}, "W": {"count": 7, "shortest_Å": 2.38, "mean_Å": 2.56}}, "charge_e": null, "moment_μB": 0.0}, "jump_Å": 2.0, "neighbours_left_behind": 4, "other_atoms_that_moved_over_1_Å": ["W 1.7"], "band": [[0.0, 0.0], [0.2, 0.82], [0.2, 1.58], [0.2, 0.81], [0.2, 0.6], [0.6, 1.01], [1.2, 1.26], [1.8, 1.01], [2.0, 0.95]], "band's_warnings": ["neb_end_point"], "other_bands'_tops_eV": ["1.71", "2.58", "1.71 (unfinished)", "1.79 (unfinished)"], "moved_with_spin": false, "rise_in_the_cell's_pressure_from_start_to_top_GPa": 0.12}, "notes_on_the_results": {"doubts": ["The motion across the top is chiefly that of other atoms, so the barrier of the hopping atom's own step may differ."]}}, {"cell": 3, "solution_energy_eV": {"r²SCAN": -0.02, "PBEsol": -0.05, "RPBE": 0.05}, "barrier_eV": {"r²SCAN": 0.68, "PBEsol": 0.55, "RPBE": 0.59}, "top_over_the_element_eV": {"r²SCAN": 0.66, "PBEsol": 0.5, "RPBE": 0.64}, "end_over_start_eV": {"r²SCAN": 0.43, "PBEsol": 0.27, "RPBE": 0.34}, "log10_of_the_hop's_rate_per_s": {"100 °C": {"r²SCAN": 3.7, "PBEsol": 5.5, "RPBE": 4.9, "spread": 1.8}, "400 °C": {"r²SCAN": 8.0, "PBEsol": 9.0, "RPBE": 8.7, "spread": 1.0}}, "in_r²SCAN": {"start's_distance_from_the_void_Å": 0.3, "at_the_start": {"neighbours": {"B": {"count": 1, "shortest_Å": 2.08, "mean_Å": 2.08}, "N": {"count": 3, "shortest_Å": 1.66, "mean_Å": 1.69}, "W": {"count": 5, "shortest_Å": 2.55, "mean_Å": 2.7}}, "charge_e": null, "moment_μB": 0.0, "atoms_near": "N 1.55 -0.35 -0.49; N -1.33 -0.61 -0.84; N 0.05 1.62 -0.52; B -0.91 -0.25 1.85; W 2.01 1.54 0.28; W -1.27 1.09 -2.03; W -1.07 -2.45 -0.05; W -1.07 2.24 1.08; N 0.82 -2.64 0.48; W -2.92 -0.04 0.38; W 1.84 0.63 -2.37; W 0.92 1.01 2.75; W 0.59 -1.89 2.43; W 2.03 -2.14 -1.26; W 2.91 -0.91 1.33; B -2.27 0.57 2.41"}, "host_atoms_displaced_over_1_Å_at_the_start": {}, "rise_in_the_cell's_pressure_on_insertion_GPa": 0.98, "estimated_change_at_a_relaxed_volume_eV": {"solution_energy": -0.01, "barrier": 0.0}, "at_the_top": {"neighbours": {"N": {"count": 2, "shortest_Å": 1.65, "mean_Å": 1.79}, "W": {"count": 6, "shortest_Å": 2.38, "mean_Å": 2.59}}, "charge_e": null, "moment_μB": 0.0, "atoms_near": "N -1.55 0.10 0.55; N 1.67 0.42 0.87; W 1.88 -1.46 0.16; W 1.61 1.49 -1.01; W -1.54 1.81 -0.60; N -0.19 2.36 0.81; W -1.24 -1.70 1.42; N -1.77 0.14 -2.06; N 0.67 -1.87 1.96; W 0.06 0.43 -2.83; W -0.97 -2.20 -1.58; B 1.49 -1.67 -2.12; W -3.08 -0.51 -0.70; W 1.62 2.24 1.72; N -0.76 -3.36 0.17; N 0.32 -1.63 -3.04; B -1.14 0.35 3.26"}, "moving_most_across_the_top": "the guest", "at_the_end": {"neighbours": {"N": {"count": 1, "shortest_Å": 1.65, "mean_Å": 1.65}, "W": {"count": 7, "shortest_Å": 2.43, "mean_Å": 2.54}}, "charge_e": null, "moment_μB": 0.0}, "jump_Å": 2.03, "neighbours_left_behind": 6, "other_atoms_that_moved_over_1_Å": [], "band": [[0.0, 0.0], [0.1, 0.14], [0.6, 0.45], [1.3, 0.7], [1.6, 0.7], [1.9, 0.54], [2.0, 0.46]], "other_bands'_tops_eV": ["0.70", "0.70", "1.13 (unfinished)", "2.24 (unfinished)"], "moved_with_spin": false, "rise_in_the_cell's_pressure_from_start_to_top_GPa": -0.06}}, {"cell": 3, "solution_energy_eV": {"r²SCAN": -0.32, "PBEsol": -0.5, "RPBE": -0.27}, "barrier_eV": {"r²SCAN": 0.63, "PBEsol": 0.64, "RPBE": 0.59}, "top_over_the_element_eV": {"r²SCAN": 0.31, "PBEsol": 0.15, "RPBE": 0.32}, "end_over_start_eV": {"r²SCAN": 0.07, "PBEsol": 0.16, "RPBE": 0.08}, "log10_of_the_hop's_rate_per_s": {"100 °C": {"r²SCAN": 4.4, "PBEsol": 4.2, "RPBE": 5.0, "spread": 0.8}, "400 °C": {"r²SCAN": 8.4, "PBEsol": 8.3, "RPBE": 8.8, "spread": 0.5}}, "in_r²SCAN": {"start's_distance_from_the_void_Å": 0.3, "at_the_start": {"neighbours": {"B": {"count": 1, "shortest_Å": 2.11, "mean_Å": 2.11}, "N": {"count": 2, "shortest_Å": 1.69, "mean_Å": 1.74}, "W": {"count": 7, "shortest_Å": 2.44, "mean_Å": 2.67}}, "charge_e": null, "moment_μB": 0.0, "atoms_near": "N -1.26 -0.35 1.08; N -0.22 -1.30 -1.21; B 1.45 -1.25 0.88; N -0.74 2.00 0.32; B 0.39 1.95 1.33; W -0.69 -2.27 0.57; W 2.08 -0.47 -1.24; W 0.93 2.18 -1.02; W 0.05 -0.47 2.71; W 2.26 0.80 1.38; W -1.78 1.66 -1.44; W -0.15 -0.11 -2.84; W -2.06 1.42 1.76; W -2.33 -2.02 -1.63; N -3.25 1.33 -0.09; N 2.68 1.43 -1.77; B 2.35 -1.35 2.36"}, "host_atoms_displaced_over_1_Å_at_the_start": {}, "rise_in_the_cell's_pressure_on_insertion_GPa": 0.56, "estimated_change_at_a_relaxed_volume_eV": {"solution_energy": 0.0, "barrier": -0.01}, "at_the_top": {"neighbours": {"N": {"count": 2, "shortest_Å": 1.62, "mean_Å": 1.84}, "W": {"count": 6, "shortest_Å": 2.31, "mean_Å": 2.58}}, "charge_e": null, "moment_μB": 0.0, "atoms_near": "N 0.49 -0.06 1.54; N 1.67 -0.97 -0.77; N -1.36 1.61 0.34; B -1.85 -1.14 0.58; W -0.57 -1.86 -1.26; W 0.08 2.11 -1.02; W 1.16 -1.93 0.98; W -2.41 0.33 -1.06; N 1.11 2.29 0.75; W -0.19 1.73 2.24; W 1.63 0.21 -2.37; W -0.93 -0.94 2.75; W -0.89 0.02 -3.27; W -2.82 0.89 1.78; B 2.21 2.19 1.75"}, "moving_most_across_the_top": "the guest", "at_the_end": {"neighbours": {"B": {"count": 1, "shortest_Å": 1.83, "mean_Å": 1.83}, "N": {"count": 2, "shortest_Å": 1.59, "mean_Å": 1.63}, "W": {"count": 7, "shortest_Å": 2.44, "mean_Å": 2.56}}, "charge_e": null, "moment_μB": 0.0}, "jump_Å": 2.46, "neighbours_left_behind": 7, "other_atoms_that_moved_over_1_Å": [], "band": [[0.0, 0.0], [0.5, 0.19], [1.1, 0.51], [1.4, 0.54], [1.9, 0.71], [2.2, 0.44], [2.5, 0.19]], "other_bands'_tops_eV": ["0.71", "2.71 (unfinished)", "2.78 (unfinished)"], "moved_with_spin": false, "rise_in_the_cell's_pressure_from_start_to_top_GPa": 0.35}}], "run_times": ["a search for paths on the learned potential PET-MAD-S 1.6 (111 atoms): 1,781 s on 16 vCPUs (Intel Xeon).", "r²SCAN relaxations and elastic bands in our DFT code, for a guest in a void, 25 runs (111 atoms): 19 to 100 s each on one H100.", "searches for saddles and their ends with a learned potential, and not DFT, 11 runs (111 atoms): 41 to 162 s each on one shared H100.", "a search for paths on the learned potential PET-MAD-S 1.6, 6 runs (111 atoms): 1,201 to 2,621 s each on 4 vCPUs (AMD EPYC, AMD EPYC 9755).", "searches for lower electronic states, and single points in r²SCAN, PBEsol and RPBE, in our DFT code, 7 runs (110 to 111 atoms): 30 to 87 s each on one H100.", "r²SCAN relaxation of an element's crystal in our DFT code (2 atoms): 7 s on 8 vCPUs (AMD EPYC).", "PBEsol relaxation of an element's crystal in our DFT code (2 atoms): 6 s on 8 vCPUs (AMD EPYC).", "RPBE relaxation of an element's crystal in our DFT code (2 atoms): 6 s on 8 vCPUs (AMD EPYC).", "searches for lower electronic states, and single points in r²SCAN, PBEsol and RPBE, in our DFT code, 3 runs (110 atoms): 34 to 39 s each on one H200."]}